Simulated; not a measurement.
{"formula": "AcMgON", "space_group": "Pca2_1", "property": "orbital make-up of the electronic states", "method": {"name": "r²SCAN, with Löwdin's projections of the states", "program": "our DFT code", "known_error": "In our tests on 61 crystals, our DFT code and VASP agreed within 0.05 eV on a centre and 1 point on a share nine times in ten, but another choice of orbitals often changes a share by 10 to 60% of itself, and typically moves a centre by 0.1 eV, or by 0.3 for an early metal's d and 0.7 for a metal's p."}, "notes": ["Our DFT code projects the states on free atoms' orbitals, made orthogonal by Löwdin's method, and our own script averages over energy, so counts and shares are approximate.", "A shell's centre is the mean energy of the middle 80% of its filled states, over all its element's atoms, and its marks are the means around their 10% and 90% points. Its count includes its share of the bonds, so a formally empty shell has one too.", "What a shell has below the lowest energy that is counted, as in the 2s bands of N, O and F, is left out, so its count can be short.", "Energies are from the valence-band top, and states are counted down to −12 eV. A shell may have gaps between its marks, so its centre is a mean and needn't be a level. Weight in a distant band can pull a mark far out, and the centre too.", "The shares of the highest filled and the lowest empty state are means over any states that are degenerate with them. Those within 0.3 eV can differ, since a flatter band nearby can outweigh that state.", "The rest of the states lies in shells that aren't named, such as most elements' outer s, or in no orbital, as between the atoms. Most metals' empty p shells aren't projected on, so their neighbours' counts and shares take in part of that weight.", "The d shell of Ac is wide enough to take in part of the neighbours' states, so its weight in the filled states can be too high.", "The f shell of Ac is empty in the free atom, so its count is mixed in from other states, and its weight in the filled states depends much on the projection.", "r²SCAN puts the empty f levels of Ac too low, so their share of the lowest empty states can be too high.", "The values leave out spin–orbit coupling.", "The remaining notes are on the crystal's structure and ground state.", "The gap in r²SCAN is typically 20 to 30% too narrow, by our tests.", "With spin–orbit coupling a gap in r²SCAN is usually too narrow, so it needn't be nearer the real one than the gap without."], "values": {"filled_shells": {"Ac 6d": {"electrons_per_atom": 1.5, "centre_eV": -2.3, "lower_mark_eV": -8.3, "upper_mark_eV": -0.8}, "Ac 5f": {"electrons_per_atom": 0.4, "centre_eV": -2.32, "lower_mark_eV": -9.0, "upper_mark_eV": -0.6}, "O 2p": {"electrons_per_atom": 5.3, "centre_eV": -3.5, "lower_mark_eV": -4.7, "upper_mark_eV": -2.2}, "N 2p": {"electrons_per_atom": 4.1, "centre_eV": -1.23, "lower_mark_eV": -2.3, "upper_mark_eV": -0.5}}, "shares_within_0.3_eV_of_the_valence_band_top_percent": {"N 2p": 75, "Ac 6d": 10, "Ac 5f": 2, "O 2p": 2, "the rest": 11}, "shares_within_0.3_eV_of_the_conduction_band_bottom_percent": {"Ac 6d": 74, "N 2p": 11, "Ac 5f": 10, "O 2p": 2, "the rest": 2}, "shares_of_the_highest_filled_state_percent": {"N 2p": 76, "Ac 6d": 9, "O 2p": 3, "Ac 5f": 1, "the rest": 11}, "shares_of_the_lowest_empty_state_percent": {"Ac 6d": 75, "N 2p": 13, "Ac 5f": 9, "O 2p": 2, "the rest": 2}}, "structure": {"cell": {"a": 5.824, "b": 8.218, "c": 5.557}, "sites": [["Mg", "4a", 0.0613, 0.0984, 0], ["Ac", "4a", 0.0202, 0.6604, 0.0092], ["O", "4a", 0.1323, 0.0677, 0.6536], ["N", "4a", 0.0352, 0.6511, 0.528]], "relaxed_in": "r²SCAN", "starting_structure": "a calculated one from the Open Quantum Materials Database"}, "ground_state": {"method": "r²SCAN", "program": "our DFT code", "energy_above_hull_meV_per_atom": 65, "magnetic_order": "none"}, "run_times": {"this_property": ["Our DFT code, r²SCAN single point with density of states (16 atoms, 75 k-points, 700-point k-mesh for the density of states): 48 s on 16 vCPUs (AMD EPYC)."]}}